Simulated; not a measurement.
{"formula": "Ti3SeBr7", "space_group": "P3", "property": "effective masses", "method": {"name": "r²SCAN+U+rVV10 without spin–orbit coupling or phonons, as the bare bands' conductivity masses, averaged over each edge's carriers at 300 K", "program": "The DFT code and BoltzTraP2 26.3.1"}, "notes": ["A carrier's mass is the harmonic mean over directions.", "The distance to the next band is the least at one k-point, among the states within 0.1 eV of the edge.", "A density-of-states mass is that of one band with both spins which would hold as many carriers.", "The moments are held in their order, which a real crystal may have lost at 300 K. Another order, even of nearly the same energy, can halve or double a heavy mass.", "Values are capped at 50 mₑ. A heavier mass is only rough, and the interpolation's noise can make it far too light.", "These masses can depend strongly on the U, and with the same U two codes differed by a quarter in one of our tests. Real carriers in such a crystal may hop as small polarons, which are left out.", "The remaining notes are on the crystal's structure and ground state.", "In our tests on five chlorides and bromides, the gap in r²SCAN with a U was up to 1.5 eV too narrow.", "r²SCAN+U+rVV10 can choose the wrong magnetic order, or give one to a crystal that really has none.", "A U can give moments to a compound with one d electron that really has none, as it does the metal SrVO₃, and VO₂, whose ions really pair.", "With a U, an order of the d orbitals can distort a crystal far more than it really does."], "caution": "Some of these results are doubtful; see the notes after them.", "values": {"electron_mass_mₑ": 15, "electron_masses_by_direction_mₑ": {"in the ab plane": 10, "along c": "over 50"}, "electron_density_of_states_mass_mₑ": 12, "effective_density_of_conduction_states_at_300_K_per_cm3": 1e+21, "conduction_bottom_at": "Γ", "distance_to_the_next_conduction_band_of_its_spin_eV": 0.0, "distance_to_the_conduction_bottom_of_the_other_spin_eV": 0.42, "hole_mass_mₑ": 6.6, "hole_masses_by_direction_mₑ": {"in the ab plane": 5.8, "along c": 9.2}, "hole_density_of_states_mass_mₑ": 6.5, "effective_density_of_valence_states_at_300_K_per_cm3": 4.2e+20, "valence_top_at": "M", "distance_to_the_next_valence_band_of_its_spin_eV": 0.0, "distance_to_the_valence_top_of_the_other_spin_eV": 0.96}, "structure": {"cell": {"a": 7.439, "c": 6.203}, "sites": [["Ti", "3d", 0.1579, 0.3171, 0], ["Se", "1a", 0, 0, 0.2451], ["Br", "1b", "1/3", "2/3", 0.7515], ["Br", "3d", 0.0059, 0.4996, 0.2282], ["Br", "3d", 0.3277, 0.1712, 0.7515]], "relaxed_in": "r²SCAN+U+rVV10 (U = 1.4 eV on Ti)", "starting_structure": "a calculated one, made by putting other elements into a structure from the Materials Project or the Crystallography Open Database and relaxing it with the learned potential PET-OMat"}, "ground_state": {"method": "r²SCAN+U+rVV10", "program": "dft", "energy_above_hull_meV_per_atom": 10, "magnetic_order": "ferromagnetic", "kind_of_order_is_decided_in_this_method": false}, "notes_on_the_results": {"notes": ["Electrons, whose edge lies at Γ: 10.5 mₑ in the ab plane and 78 along c, with a harmonic mean of 14.7. Their density-of-states mass, that of one band with both spins which would hold as many carriers as all their valleys do, is 11.8 mₑ. At the edge's own wavevector, the next band of its spin lies 0.04 eV higher. Among the states within 0.1 eV of the edge, that vertical distance falls to zero. The other spin's edge lies about 0.42 eV higher.", "HSE06 puts the conduction bottom at A, so the electrons' masses may differ from these.", "The remaining notes are on the crystal's structure and ground state.", "The crystal's relaxation began in space group P3m1 with 11 atoms in the primitive cell, and didn't keep that symmetry.", "The magnetic order is undecided, since an order that lay near or below parallel spins in rougher runs has no final run on this structure."], "on_the_method": {"known_error": "We have no test on magnets or on bands as narrow as its electrons' and holes', whose masses depend strongly on the functional and the U, and whose real carriers often hop as small polarons."}}, "run_times": {"this_property": ["r²SCAN+U+rVV10 single point with band energies, 5 runs (11 atoms, 150 k-points, spin-polarised): from 27 s (bands at 37 k-points) to 65 s (bands at 320 k-points) on 16 vCPUs (AMD EPYC), summing to 4.1 min.", "BoltzTraP2, band interpolation and Boltzmann transport (11 atoms, 11 bands, 413 irreducible k-points): 8 s on 4 vCPUs (AMD EPYC).", "Together these used 66 vCPU-minutes."]}}